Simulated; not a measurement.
{"formula": "KAgZrTe3", "space_group": "P2_1/m", "property": "relaxed structure and formation energy", "method": {"name": "r²SCAN+rVV10", "program": "dft"}, "notes": ["A learned potential took the relaxation's first steps, and DFT finished it. No distortion of lower symmetry was looked for, except any that an order of spins or orbitals brings, so the crystal may be unstable against one.", "The values with spin–orbit coupling rest on a further run, with no atom moved. All the others leave it out.", "The hull is built from a list of measured and predicted phases of these elements, in the same method. Most of those were relaxed by a learned potential and then loosely by DFT, which in a few left the potential's cell as it was.", "In our tests the cohesive energies of 22 transition metals missed by 0.4 eV per atom on average, and a compound carries its elements' errors in proportion.", "A label such as Te1 counts that element's sites, in the structure's order.", "The formation energy is relative to bcc K, fcc Ag, ω-Zr (lower in r²SCAN+rVV10 than its usual form) and trigonal Te.", "Our list of phases has no other structure of this formula, so none was compared.", "Its two gaps alone don't show whether spin–orbit coupling has inverted the bands.", "r²SCAN+rVV10 puts Cu's and Ag's filled d levels too high, so such a compound's gap is typically 0.6 to 1.1 eV too narrow, and can close.", "With spin–orbit coupling a gap in r²SCAN+rVV10 is usually too narrow, unless the bands are inverted, so it needn't be nearer the real one than the gap without."], "caution": "Some of these results are doubtful; see the notes after them.", "structure": {"cell": {"a": 8.611, "b": 4.209, "c": 10.765, "beta": 109.82}, "sites": [["K", "2e", 0.2405, 0.25, 0.2052], ["Ag", "2e", 0.4255, 0.25, 0.8999], ["Zr", "2e", 0.803, 0.25, 0.3317], ["Te", "2e", 0.4184, 0.25, 0.6407], ["Te", "2e", 0.7739, 0.25, 0.0603], ["Te", "2e", 0.9424, 0.25, 0.6268]], "relaxed_in": "r²SCAN+rVV10", "before_relaxation": {"source": "a calculated one, made by putting other elements into a structure from the Materials Project or the Crystallography Open Database and relaxing it with the learned potential PET-OMat", "space_group": "P2_1/m", "cell": {"a": 9.033, "b": 4.238, "c": 10.866, "beta": 111.02}, "sites": [["K", "2e", 0.2496, 0.25, 0.218], ["Ag", "2e", 0.423, 0.25, 0.8993], ["Zr", "2e", 0.8049, 0.25, 0.3295], ["Te", "2e", 0.4033, 0.25, 0.6376], ["Te", "2e", 0.7647, 0.25, 0.0568], ["Te", "2e", 0.9499, 0.25, 0.6274]]}}, "values": {"formation_energy_eV_per_atom": -0.948, "energy_above_hull_meV_per_atom": 0, "cohesive_energy_eV_per_atom": 3.88, "band_gap_eV": 0.26, "gap_is_direct": false, "least_direct_gap_eV": 0.34, "density_g_per_cm3": 5.62, "volume_Å3_per_atom": 30.58, "magnetic_order": "none", "formation_energy_with_spin_orbit_eV_per_atom": -0.941, "band_gap_with_spin_orbit_eV": 0.14, "least_direct_gap_with_spin_orbit_eV": 0.23, "dimensions_of_bonding": 3, "is_polar": false, "nearest_neighbours_Å": {"Ag–Te": 2.77, "Zr–Te": 2.85, "K–Te": 3.48}, "neighbours": {"K": "7 Te at 3.48 to 3.78 Å [1 more Te at 4.41 Å]", "Ag": "4 Te (1 at 2.77, 2 at 2.84 and 1 at 2.91 Å), 2 Ag at 2.97 Å and 2 Zr at 3.34 Å [AgTe₄ tetrahedron, angles 96 to 118°]", "Zr": "6 Te at 2.85 to 2.99 Å and 2 Ag at 3.34 Å [ZrTe₆ octahedron, angles 80 to 106°]", "Te1": "1 Ag at 2.77 Å, 2 Zr at 2.92 Å and 2 K at 3.54 Å", "Te2": "3 Ag (2 at 2.84 and 1 at 2.91 Å), 1 Zr at 2.85 Å and 3 K (2 at 3.52 and 1 at 3.78 Å)", "Te3": "3 Zr (2 at 2.96 and 1 at 2.99 Å) and 2 K at 3.48 Å"}, "lowest_mixture_of_other_formulas": [{"formula": "ZrTe2", "space_group": "P-3m1", "share_of_atoms": 0.333, "formation_energy_eV_per_atom": -1.057, "structure_is_from": "the Materials Project"}, {"formula": "KAg3Te2", "space_group": "C2/m", "share_of_atoms": 0.333, "formation_energy_eV_per_atom": -0.436, "structure_is_from": "the Materials Project"}, {"formula": "K2ZrTe3", "space_group": "P2_1/m", "share_of_atoms": 0.333, "formation_energy_eV_per_atom": -1.216, "structure_is_from": "OQMD"}], "energy_above_that_mixture_meV_per_atom": -45}, "notes_on_the_results": {"notes": ["With a gap as narrow as this crystal's, r²SCAN+rVV10 can put the wrong valley lowest, as it does in Ge.", "Through its 4 Te, Ag shares edges with 2 Ag and 2 Zr, and corners with 2 Ag (Ag–Te–Ag 96°) and 1 Zr. Through its 6 Te, Zr shares edges with 2 Ag and 4 Zr, and a corner with 1 Ag. That count leaves out K.", "No moments survive from a start with parallel spins.", "The band gap is indirect, from Γ to the zone-boundary point k = (0, 0, 0.5). The least direct gap lies at Γ. Here k is in the reciprocal axes of the conventional cell."], "on_the_method": {"known_error": "On compounds with a large volume per atom in our tests, it missed measured formation enthalpies by 0.06 eV per atom and volumes by 1.7% on average. Its competing phases and elements may have used any of our builds. Put on one zero, their energies agreed within 0.13 meV per atom in nine of ten, but about one magnetic run in fifty ended in another state."}}, "run_times": {"relaxation_and_ground_state": ["The learned potential PET-MAD, first guess at the structure, which DFT may not use (12 atoms): 12 s on 4 vCPUs (Intel Xeon).", "r²SCAN+rVV10 single point, 6 runs (12 atoms): from 7 s (36 k-points, light settings) to 56 s (144 k-points) on 4 vCPUs, summing to 2.4 min.", "r²SCAN+rVV10 relaxation (12 atoms, 48 k-points, 7 steps): 35 s on 4 vCPUs (Intel Xeon 6975P-C).", "r²SCAN+rVV10 single point with band energies (12 atoms, 60 k-points, bands at 120 k-points): 13 s on 16 vCPUs (AMD EPYC).", "r²SCAN+rVV10 single point with band energies, 3 runs (12 atoms, 60 k-points): from 13 s to 52 s (both of those: bands at 10 k-points) on 4 vCPUs, summing to 93 s.", "r²SCAN+rVV10+SOC single point with band energies, 2 runs (12 atoms, 36 k-points): 3 s (bands at 13 k-points) and 3 s (with a search for the band edges over many further k-points) on one H100 GPU.", "Together these used 22 vCPU-minutes and 6 s of an H100."]}}